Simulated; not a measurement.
{"material": "amorphous SiO₂/largely crystalline HfO₂ with an oxide layer of 75% Al and 25% Ti", "family": "dipole layers between amorphous silica and largely crystalline hafnia", "design": {"dopant": "Al", "codopant": "Ti", "share": 25}, "added_cations_1e14_per_cm2": {"Al": 5.44, "Ti": 1.81}, "method": "Learned potentials made this structure. NEP89 quenched the two films, and PET-MAD relaxed them, and then, with every mass set to 25 u, melted the middle of the stack at 5000 K, held it at 3200 K for 4.5 ps, cooled it to 1400 K in 9 ps and then to 100 K, and relaxed it. r²SCAN at 500 eV (PAW, Γ point, dipole correction) then relaxed it for up to 12 steps, towards 0.12 eV/Å. Atoms tagged 0 stayed where the potentials put them, and those tagged 2 moved as one body. The undoped stacks' and crystalline oxides' values were calculated beforehand in the DFT code, with the same PAW files. A threshold shift is the vacuum step of a blank, which is the same stack with a layer of HfO₂, less this stack's.", "check_against_measurements": "This method missed its check: for six elements, differences between mean shifts were 0.32 V off, where 0.25 was allowed and predicting no change gives 0.44. That supports a large change's direction, and not its size. The other quantities are unchecked. Measured with Al alone, in other stacks: +40 mV for each 10¹⁴/cm² (Suarez-Segovia et al., IEEE Electron Device Letters), and +0.12 V for 0.56 nm of its oxide (Zheng et al., IEEE Transactions on Electron Devices, 2022). Measured with Ti alone, in other stacks: about +0.25 V for 1 nm of its oxide (Maeng et al., Applied Physics Letters 96, 082905, 2010).", "limits": "There is no silicon channel, gate metal or fixed charge, and the layer was put at the interface by hand. The potentials have no explicit long-range electrostatics. PET-MAD's energies favour large dipoles more than r²SCAN's do, so it probably exaggerates differences between layers. The slab's free faces can set its gap. The melt's height is fixed by an assumed volume for each oxide, which the added thickness mostly repeats.", "note": "This is one small glass. Its step scatters from glass to glass by 0.6 to 1.2 V, depending on the layer, so only the mean of many is a prediction. A state's shares are as the DFT code divides it among the atoms, and another division would give other shares.", "zero_of_the_shifts": "The blank only adds HfO₂ to HfO₂, which should shift nothing, yet its vacuum step lies 0.26 ± 0.05 V from that of the stack with no layer, for an unknown cause. So the zero of these shifts is unsure by about that much, and those from the blank were mostly more negative than the measured ones.", "threshold_shift_of_all_cells_V": {"mean": 0.167, "standard_error": 0.069, "cells": 128, "mean_from_the_stack_with_no_layer": 0.431}, "r2SCAN": {"vacuum_step_hafnia_less_silica_eV": -1.661, "slab_gap_eV": 2.799, "highest_filled_state_shares": {"O": 0.95, "Si": 0.0, "Hf": 0.05, "Ti": 0.0, "Al": 0.0}, "lowest_empty_state_shares": {"O": 0.19, "Si": 0.0, "Hf": 0.01, "Ti": 0.79, "Al": 0.01}, "threshold_shift_V": 0.043, "largest_force_left_eV_per_angstrom": 0.111, "dopants": {"Al": {"effective_coordination_number": 4.08, "oxygen_bond_angstrom": 1.796, "share_of_its_oxygens_on_Si": 0.68, "share_of_its_oxygens_on_Hf": 0.32}, "Ti": {"effective_coordination_number": 4.37, "oxygen_bond_angstrom": 1.894, "share_of_its_oxygens_on_Si": 0.22, "share_of_its_oxygens_on_Hf": 0.44}}, "Si_O_Si_bridges": 38, "oxygens_on_one_Si": 20, "O_O_bonds": 0}, "structure_from_the_learned_potentials": {"cell_angstrom": [10.5, 10.5, 29.0], "elements": "O O O O O O Si Si O Si Si O Si Si O O O Si O O O O O Si O Si O O O O O O Si O O Si Si Si O Si O O O O Si O O O Si O O Si Si Si O Si O O O Si O Si O O O Si O O O Si O O O Hf O Hf O O Hf O O O O O Hf Hf O O O O O O Hf O Hf O O O O Hf O O O O O O Hf Hf Hf Hf O O Hf O O O Hf Hf O O O Hf O O O Hf Hf Hf O Hf O O O Hf Hf O O Hf O O O O O Hf Ti O Al O O Al O O Al O O O Al Al Ti O O O O O Al", "tags": "010010110101110000001111100001100101110110010101000011100010001111111111211221122212122212112112111122211112121122222122212122222121121112112111111111111111111111111", "positions_angstrom": [[6.141, 8.973, 7.538], [5.158, 2.779, 18.126], [9.391, 1.949, 9.298], [10.166, 5.298, 6.492], [0.822, 7.589, 10.068], [6.963, 2.756, 8.651], [8.33, 3.205, 9.422], [0.169, 4.868, 15.542], [1.742, 6.793, 5.72], [4.215, 8.71, 10.748], [8.683, 5.002, 7.098], [5.435, 9.294, 11.61], [9.024, 10.466, 16.307], [1.899, 8.919, 12.984], [5.403, 3.307, 6.693], [3.148, 7.397, 7.897], [1.824, 9.548, 8.221], [3.17, 6.574, 6.492], [3.683, 3.306, 8.671], [4.172, 9.455, 9.288], [5.513, 8.453, 14.204], [6.951, 4.327, 15.528], [9.237, 6.53, 11.359], [3.41, 3.364, 10.2], [4.418, 7.15, 10.394], [0.199, 6.823, 6.243], [8.494, 9.266, 6.814], [4.538, 7.1, 5.764], [6.724, 8.22, 5.243], [1.834, 3.54, 10.48], [10.407, 2.954, 12.295], [7.877, 6.436, 6.877], [0.592, 8.653, 8.808], [7.795, 2.681, 13.562], [10.077, 9.801, 9.292], [9.026, 0.432, 9.815], [0.318, 6.878, 11.458], [5.836, 7.572, 15.534], [7.638, 0.006, 9.053], [7.741, 6.462, 11.957], [4.677, 6.311, 15.42], [3.407, 5.007, 6.744], [8.854, 4.558, 8.672], [1.024, 5.455, 11.942], [5.357, 8.448, 6.181], [7.562, 5.396, 13.162], [4.016, 9.436, 6.524], [5.244, 3.733, 13.65], [8.147, 7.855, 6.032], [7.968, 3.675, 6.413], [6.979, 1.038, 6.705], [7.304, 10.127, 7.526], [1.174, 3.818, 11.943], [5.224, 5.791, 10.159], [7.451, 7.963, 12.529], [4.506, 4.257, 7.66], [0.11, 7.644, 7.644], [5.345, 5.358, 8.573], [7.388, 7.154, 15.578], [3.329, 9.028, 7.972], [9.567, 7.525, 5.264], [6.842, 2.643, 7.041], [8.02, 3.398, 10.97], [6.784, 0.072, 13.373], [2.926, 8.788, 11.726], [6.33, 9.064, 12.928], [4.276, 4.638, 10.905], [9.843, 9.019, 16.129], [6.685, 6.017, 10.8], [7.942, 4.237, 14.223], [1.629, 10.487, 13.198], [8.85, 0.644, 11.404], [10.376, 3.614, 23.755], [2.534, 7.055, 15.878], [10.287, 5.331, 20.064], [10.374, 10.304, 22.23], [5.124, 9.186, 21.942], [6.88, 2.606, 19.984], [5.046, 6.746, 19.67], [5.124, 6.464, 21.743], [5.125, 3.934, 21.933], [6.872, 3.615, 23.752], [3.402, 2.662, 19.997], [8.624, 9.189, 21.937], [5.089, 1.366, 19.677], [6.874, 5.053, 22.223], [10.377, 6.42, 23.695], [10.372, 1.171, 23.707], [5.672, 1.597, 15.643], [1.623, 9.184, 21.938], [0.07, 2.569, 19.508], [10.004, 6.071, 16.405], [1.623, 7.712, 23.327], [3.386, 0.118, 20.112], [3.448, 4.042, 18.515], [8.625, 3.939, 21.941], [1.169, 0.3, 17.822], [4.005, 3.705, 16.197], [8.515, 2.88, 18.108], [6.643, 9.526, 17.973], [5.132, 1.213, 21.746], [8.624, 6.466, 21.74], [3.371, 8.86, 23.757], [6.664, 7.914, 19.448], [3.372, 5.312, 20.143], [3.391, 7.763, 19.485], [6.848, 4.03, 18.574], [1.624, 2.465, 23.331], [8.528, 6.78, 19.65], [5.124, 7.713, 23.33], [7.461, 10.108, 16.14], [4.282, 1.4, 13.41], [10.376, 5.051, 22.224], [3.375, 6.418, 23.699], [1.629, 6.461, 21.741], [10.372, 8.861, 23.754], [3.374, 10.298, 22.229], [0.054, 9.173, 18.295], [6.873, 6.421, 23.698], [6.874, 8.862, 23.755], [8.625, 1.219, 21.746], [1.789, 1.276, 19.601], [1.626, 3.932, 21.937], [0.01, 7.802, 19.76], [3.375, 3.612, 23.754], [3.375, 5.05, 22.224], [8.623, 7.716, 23.325], [5.126, 2.467, 23.328], [3.377, 1.17, 23.698], [8.687, 1.449, 19.599], [1.62, 1.212, 21.748], [1.697, 5.119, 18.209], [5.408, 8.258, 16.939], [6.874, 10.304, 22.231], [10.168, 4.188, 18.378], [10.427, 0.019, 20.071], [8.431, 5.353, 18.247], [8.625, 2.466, 23.332], [8.897, 0.102, 18.018], [2.443, 2.32, 17.782], [6.879, 1.172, 23.706], [2.346, 3.131, 13.012], [2.509, 1.431, 15.485], [1.731, 6.679, 19.565], [4.151, 1.887, 16.597], [8.67, 8.04, 18.018], [2.514, 1.344, 13.732], [4.047, 2.189, 11.046], [5.071, 0.322, 17.896], [4.116, 3.034, 12.567], [1.597, 5.523, 15.099], [9.54, 4.43, 14.48], [5.208, 4.568, 15.211], [1.555, 7.794, 17.495], [5.124, 5.322, 18.21], [6.864, 5.374, 20.149], [1.074, 1.679, 16.562], [8.832, 2.288, 12.047], [6.077, 1.635, 13.935], [2.442, 8.287, 14.428], [9.996, 1.128, 15.813], [0.424, 3.532, 16.495], [6.903, 0.085, 19.87], [0.612, 7.983, 12.627], [8.906, 7.441, 16.351]]}, "structure_after_r2SCAN": {"cell_angstrom": [10.5, 10.5, 29.0], "elements": "O O O O O O Si Si O Si Si O Si Si O O O Si O O O O O Si O Si O O O O O O Si O O Si Si Si O Si O O O O Si O O O Si O O Si Si Si O Si O O O Si O Si O O O Si O O O Si O O O Hf O Hf O O Hf O O O O O Hf Hf O O O O O O Hf O Hf O O O O Hf O O O O O O Hf Hf Hf Hf O O Hf O O O Hf Hf O O O Hf O O O Hf Hf Hf O Hf O O O Hf Hf O O Hf O O O O O Hf Ti O Al O O Al O O Al O O O Al Al Ti O O O O O Al", "tags": "010010110101110000001111100001100101110110010101000011100010001111111111211221122212122212112112111122211112121122222122212122222121121112112111111111111111111111111", "positions_angstrom": [[6.141, 8.973, 7.538], [5.444, 2.914, 18.105], [9.391, 1.949, 9.298], [10.166, 5.298, 6.492], [0.902, 7.626, 10.069], [6.963, 2.756, 8.651], [8.332, 3.202, 9.419], [0.396, 4.975, 15.507], [1.742, 6.793, 5.72], [4.285, 8.725, 10.743], [8.683, 5.002, 7.098], [5.499, 9.343, 11.595], [9.289, 10.612, 16.28], [2.012, 8.989, 12.99], [5.403, 3.307, 6.693], [3.148, 7.397, 7.897], [1.824, 9.548, 8.221], [3.17, 6.574, 6.492], [3.683, 3.306, 8.671], [4.172, 9.455, 9.288], [5.686, 8.559, 14.221], [7.171, 4.428, 15.518], [9.33, 6.604, 11.334], [3.441, 3.375, 10.202], [4.496, 7.159, 10.412], [0.199, 6.823, 6.243], [8.494, 9.266, 6.814], [4.538, 7.1, 5.764], [6.724, 8.22, 5.243], [1.881, 3.631, 10.485], [10.495, 3.012, 12.273], [7.877, 6.436, 6.877], [0.592, 8.653, 8.808], [7.965, 2.763, 13.568], [10.077, 9.801, 9.292], [9.032, 0.431, 9.813], [0.407, 6.951, 11.475], [6.071, 7.695, 15.546], [7.638, 0.006, 9.053], [7.836, 6.514, 11.925], [4.917, 6.428, 15.44], [3.407, 5.007, 6.744], [8.854, 4.558, 8.672], [1.108, 5.536, 11.98], [5.357, 8.448, 6.181], [7.745, 5.468, 13.156], [4.016, 9.436, 6.524], [5.4, 3.86, 13.629], [8.147, 7.855, 6.032], [7.968, 3.675, 6.413], [6.979, 1.038, 6.705], [7.304, 10.127, 7.526], [1.26, 3.897, 11.963], [5.292, 5.8, 10.162], [7.526, 8.02, 12.468], [4.506, 4.257, 7.66], [0.11, 7.644, 7.644], [5.345, 5.358, 8.573], [7.629, 7.284, 15.562], [3.329, 9.028, 7.972], [9.567, 7.525, 5.264], [6.842, 2.643, 7.041], [8.045, 3.382, 10.973], [6.902, 0.153, 13.313], [3.009, 8.799, 11.727], [6.435, 9.141, 12.891], [4.36, 4.632, 10.927], [10.094, 9.159, 16.1], [6.76, 6.015, 10.802], [8.151, 4.314, 14.212], [1.805, 10.57, 13.205], [8.911, 0.658, 11.406], [10.686, 3.775, 23.744], [2.762, 7.127, 15.862], [10.608, 5.476, 20.049], [10.685, 10.465, 22.218], [5.435, 9.347, 21.931], [7.173, 2.756, 19.968], [5.35, 6.891, 19.657], [5.434, 6.625, 21.732], [5.436, 4.095, 21.922], [7.183, 3.776, 23.741], [3.7, 2.819, 19.977], [8.935, 9.35, 21.925], [5.38, 1.516, 19.663], [7.185, 5.214, 22.212], [10.687, 6.581, 23.683], [10.683, 1.332, 23.695], [5.883, 1.712, 15.603], [1.934, 9.345, 21.926], [0.372, 2.717, 19.506], [10.249, 6.198, 16.35], [1.934, 7.873, 23.315], [3.684, 0.276, 20.101], [3.741, 4.197, 18.494], [8.936, 4.1, 21.929], [1.44, 0.445, 17.806], [4.256, 3.841, 16.208], [8.818, 3.015, 18.11], [6.936, 9.674, 17.962], [5.442, 1.374, 21.734], [8.935, 6.628, 21.729], [3.682, 9.021, 23.745], [6.971, 8.06, 19.447], [3.674, 5.464, 20.126], [3.692, 7.907, 19.472], [7.143, 4.17, 18.563], [1.935, 2.626, 23.32], [8.828, 6.926, 19.635], [5.434, 7.874, 23.318], [7.72, 10.286, 16.122], [4.448, 1.542, 13.388], [10.687, 5.212, 22.212], [3.685, 6.579, 23.687], [1.939, 6.622, 21.729], [10.683, 9.023, 23.742], [3.685, 10.46, 22.217], [0.342, 9.302, 18.26], [7.184, 6.582, 23.686], [7.185, 9.024, 23.744], [8.936, 1.38, 21.734], [2.084, 1.422, 19.586], [1.937, 4.093, 21.925], [0.305, 7.952, 19.742], [3.686, 3.773, 23.742], [3.686, 5.211, 22.212], [8.934, 7.878, 23.314], [5.436, 2.628, 23.316], [3.687, 1.331, 23.686], [8.991, 1.582, 19.582], [1.931, 1.373, 21.737], [1.999, 5.276, 18.171], [5.696, 8.392, 16.956], [7.185, 10.466, 22.219], [10.466, 4.327, 18.377], [10.721, 0.168, 20.056], [8.738, 5.491, 18.245], [8.935, 2.627, 23.321], [9.183, 0.235, 17.993], [2.71, 2.463, 17.776], [7.189, 1.333, 23.694], [2.463, 3.231, 13.012], [2.76, 1.552, 15.475], [2.034, 6.83, 19.553], [4.402, 2.015, 16.597], [8.961, 8.168, 17.996], [2.69, 1.443, 13.719], [4.069, 2.213, 11.065], [5.359, 0.464, 17.891], [4.26, 3.187, 12.527], [1.831, 5.611, 15.05], [9.75, 4.506, 14.471], [5.436, 4.682, 15.193], [1.828, 7.921, 17.468], [5.423, 5.464, 18.2], [7.161, 5.522, 20.136], [1.336, 1.814, 16.555], [8.935, 2.313, 12.029], [6.238, 1.732, 13.883], [2.589, 8.348, 14.413], [10.271, 1.269, 15.796], [0.685, 3.668, 16.484], [7.212, 0.233, 19.854], [0.703, 8.074, 12.632], [9.16, 7.58, 16.322]]}, "run_times": ["melt and quench of 2 cells with the learned potential PET-MAD, 64 runs (165 atoms): 2,324 to 6,083 s each on 4 vCPUs (AMD EPYC, Intel Xeon).", "r²SCAN relaxation, 128 runs (165 atoms): 109 to 715 s each on 16 vCPUs (AMD EPYC, Intel Xeon).", "HSE06 single point, 4 runs (165 atoms): 461 to 932 s each on 16 vCPUs (AMD EPYC, Intel Xeon)."]}